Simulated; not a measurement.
{"formula": "BiTiTaO6", "space_group": "P-31c", "property": "band gap", "method": {"name": "HSE06, without phonons or spin–orbit coupling, but for the values that name the coupling", "program": "dft", "known_error": "In our tests on 25 oxides of early transition metals to which it gave 2 to 4 eV, HSE06 missed the measured gap, mostly an edge of absorption, by 0.4 eV on average, and was usually too wide."}, "notes": ["The change that spin–orbit coupling makes to the gap is from HSE06 made self-consistent with it."], "values": {"band_gap_eV": 2.98, "gap_type": "indirect", "valence_top_at": "Γ", "conduction_bottom_at": "M", "least_direct_gap_eV": 3.29, "least_direct_gap_at": "Γ", "band_gap_with_spin_orbit_eV": 2.57, "least_direct_gap_with_spin_orbit_eV": 2.74}, "structure": {"cell": {"a": 5.217, "c": 9.897}, "sites": [["Bi", "2b", 0, 0, 0], ["Ti", "2c", "1/3", "2/3", 0.25], ["Ta", "2d", "2/3", "1/3", 0.25], ["O", "12i", 0.0032, 0.3707, 0.1413]], "relaxed_in": "r²SCAN", "starting_structure": "a calculated one from the Alexandria database"}, "ground_state": {"method": "r²SCAN", "program": "dft", "energy_above_hull_meV_per_atom": 21, "band_gap_eV": 2.12, "band_gap_with_spin_orbit_eV": 1.85, "magnetic_order": "none"}, "run_times": {"this_property": ["HSE06 single point with band energies, 2 runs (18 atoms): 24 s (32 k-points, bands at 1 k-point) and 26 s (48 k-points, bands at 2 k-points) on 16 vCPUs (AMD EPYC).", "HSE06+SOC single point with band energies (18 atoms, 32 k-points, bands at 1 k-point): 1.9 min on 32 vCPUs (AMD EPYC).", "Together these used 74 vCPU-minutes."]}}